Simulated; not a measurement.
{"fragment": "MoCl5", "formula": "MoCl5", "face": "Mo₅Si₃(110)", "about": "Part of a network of reactions for the thermal atomic layer deposition of Mo5Si3 on itself. The slab was cut from the crystal at rev-vdW-DF2's lattice (a = 9.661, c = 4.905 Å), and is 6.8 Å thick, with its lowest 39% of atoms held and Si outermost. In rev-vdW-DF2 it had the lowest surface energy of 18 endings of 3 low-index faces that aren't polar, each in its smallest cell, at chemical potentials midway between those of the film's equilibria with its two neighbouring solids. In rev-vdW-DF2's tests of this slab with Cl, CO and an adatom, a finer k-mesh than the energies' moved an energy of adsorption by up to 0.01 eV (0.7%), a wider cell (where the site was the same) by 0.010 eV (0.5%), and more held layers by 0.11 eV (5.8%), where the percentages are of those energies' mean size.", "method": "Plane-wave PAW DFT. rev-vdW-DF2 made the structures and vibrations, from starts that learned potentials proposed, and r²SCAN+rVV10, optB88-vdW and RPBE are single points on those structures. optB88-vdW is close kin to rev-vdW-DF2, so their agreement shows little, and RPBE has no dispersion, so it binds large fragments too weakly. A star marks what is adsorbed. Each fragment is alone in its cell on a clean face, where a film that grows is crowded and rough. Energies are electronic, with no zero-point energy unless they say so. The slab is Mo30Si24, with its lowest 21 atoms held, in a cell of 1.01 nm² by 22.5 Å, with a dipole correction. Its k-mesh is 2×2 shifted for structures and 3×3 for energies, which are extrapolated from a Gaussian smearing of 0.2 eV. Each energy had a search for lower electronic states. rev-vdW-DF2's also tested for a magnet, and the other methods have spin only where it found one. Free molecules and solids were relaxed in rev-vdW-DF2 too, in cells and meshes of their own, and each method has one cutoff for them and the slab. Atoms count as bonded within 1.22 times the sum of their covalent radii plus 0.1 Å, and hollows of different stacking aren't told apart. Wavenumbers are with the slab held still, so by the reduced mass the stretch of a bond to one of its atoms is too low, by up to about half where that atom is much the lighter.", "search": "The learned potential PET-MAD relaxed 112 starts, which were made by bringing the free molecule down onto the face, and as that could put its centre on the slab, 72 more that were docked. It then tried 96 changes to the lowest. Another learned potential relaxed 144 more starts. DFT relaxed 2 of the proposed structures.", "known_errors": ["Against 9 binding energies of H, O and small molecules on Ru, Rh and Ir, derived from measurements, the mean absolute error was 0.33 eV (29% of the mean size) in rev-vdW-DF2, 0.49 (43%) in r²SCAN+rVV10, 0.33 (29%) in optB88-vdW and 0.29 (25%) in RPBE. In rev-vdW-DF2, all of them were too strong. RPBE's error is mostly that of NH₃ and two alkanes, which it binds too weakly or not at all. In rev-vdW-DF2, 7 differences between them of over 0.2 eV (0.61 on average) were 25% off, and 100% had the right sign. So rev-vdW-DF2 missed our pass mark (0.2 eV and 25%, with differences under 50% off and 85% right in sign). Trends between faces are barely tested. No measured case had a halogen, a precursor or a large ligand, or was on Mo or a compound.", "In all 26 whole reactions that were checked against tabulated enthalpies (of metal halides, carbonyls and RuO₄), all four methods put the way from the gaseous precursor to the film too far uphill, by a mean 1.6 to 1.9 eV a molecule (47% to 57% of the mean size). Their spread doesn't show this error, and how it's shared among the steps is unknown.", "A random 75 early fragments were searched again, about three times as hard and from another seed. In rev-vdW-DF2 that found a state over 0.1 eV lower (3% of a mean formation energy) in 6 of them, by at most 0.8 eV. The larger ones among them had had about 50 to 65 starts on PET-MAD, where later ones have 112."], "first_starts_that_became_something_else_on_PET-MAD": {"MoCl4* + Cl*": 35, "MoCl3* + 2 Cl*": 20}, "adsorption_energy_eV": {"reaction": "MoCl5(g) → MoCl5*", "unpaired_electrons_in_the_gas": 1, "rev-vdW-DF2": -3.91, "r²SCAN+rVV10": -4.12, "optB88-vdW": -3.77, "RPBE": -1.95, "range": "2.17 eV, 63% of their mean size (0.35 eV without RPBE)", "signs": "agree"}, "formation_energy_eV": {"reaction": "Mo(solid) + 5 HCl(g) → MoCl5* + 2.5 H2(g)", "rev-vdW-DF2": -4.58, "r²SCAN+rVV10": -4.9, "optB88-vdW": -4.79, "RPBE": -2.44, "range": "2.46 eV, 59% of their mean size (0.32 eV without RPBE)", "signs": "agree"}, "desorption": {"about": "Whole, by detailed balance with an ideal gas, assuming that every collision sticks with no barrier, on 15 sites a nm². It may react sooner. The adsorbate's atoms vibrate harmonically on a rigid slab, with imaginary modes and those under 50 cm⁻¹ raised to that, which understates the entropy of what is loosely bound.", "°C": [200, 300, 400], "rev-vdW-DF2_zero_point_change_on_adsorbing_eV": 0.04, "free_energy_of_adsorption_at_10_Pa_eV": {"rev-vdW-DF2": [-2.37, -2.06, -1.75], "r²SCAN+rVV10": [-2.58, -2.27, -1.96], "optB88-vdW": [-2.22, -1.91, -1.61], "RPBE": [-0.4, -0.09, 0.21]}, "log10_rate_constant_per_s": {"rev-vdW-DF2": [-21.5, -14.4, -9.5], "r²SCAN+rVV10": [-23.8, -16.3, -11.1], "optB88-vdW": [-20.0, -13.2, -8.4], "RPBE": [-0.6, 2.8, 5.2], "range": [23.2, 19.1, 16.3], "range_without_RPBE": [3.8, 3.1, 2.7]}}, "in_rev-vdW-DF2": {"bonded": "Mo to 3 Mo and 3 Si; Cl to 1 Si (×2); Cl to 2 Mo (×2)", "bonds_to_the_slab_Å": {"Mo1–Si(s)": [2.65, 2.65, 2.65], "Mo1–Mo(s)": [3.25, 3.25, 3.43], "Cl2–Si(s)": [2.26], "Cl3–Mo(s)": [2.46, 2.55], "Cl5–Mo(s)": [2.46, 2.55], "Cl6–Si(s)": [2.26]}, "own_bonds_Å": {"Mo1–Cl2": 2.57, "Mo1–Cl3": 2.57, "Mo1–Cl4": 2.36, "Mo1–Cl5": 2.57, "Mo1–Cl6": 2.57}, "bader_charge_e": -1.64, "bader_charges_e": {"Mo1": 1.07, "Cl2": -0.59, "Cl3": -0.52, "Cl4": -0.5, "Cl5": -0.52, "Cl6": -0.59}, "work_function_eV": {"clean": 4.92, "with_it": 5.44}, "d_band_centre_of_the_bonded_atoms_when_clean_eV": -0.34, "largest_move_of_a_slab_atom_Å": 0.13, "wavenumbers_cm-1": "68 76 99 138 138 149 158 162 171 189 203 205 207 255 260 266 269 341", "poses_and_their_eV_above_it_on_the_structures_mesh": [["Mo to 3 Mo and 3 Si; Cl to 1 Si (×2); Cl to 2 Mo (×2)", 0.0], ["Mo to 2 Mo and 3 Si; Cl to 1 Mo (×2); Cl to 1 Si; Cl to 2 Mo", 0.7]], "structure_Å": "Mo1 0.00 0.00 1.22; Cl2 0.02 2.34 2.27; Cl3 0.64 -2.49 1.18; Cl4 -0.54 -0.58 3.44; Cl5 -2.53 0.45 1.18; Cl6 2.33 0.19 2.27; Mo(s) 0.68 0.74 -2.06; Si(s) -0.97 -1.04 -1.02; Mo(s) -1.89 1.60 -0.90; Mo(s) 1.73 -1.76 -0.90; Si(s) 2.29 0.70 0.07; Si(s) 0.53 2.33 0.07; Mo(s) -0.11 -3.71 -0.94; Mo(s) -3.70 -0.38 -0.94"}, "run_times": ["a search for a fragment's poses with the learned potential PET-MAD (60 atoms): 938 s on 16 vCPUs (Intel Xeon).", "relaxations with a learned potential, and not DFT (60 atoms): 23 s on one shared H100.", "rev-vdW-DF2 relaxation of a slab, 3 runs (54 to 60 atoms): 20 to 80 s each on 16 vCPUs (AMD EPYC).", "rev-vdW-DF2 single point on a slab, with a search for lower electronic states, 3 runs (54 to 60 atoms): 14 to 849 s each on 16 vCPUs (AMD EPYC, Intel Xeon).", "r²SCAN+rVV10 single point on a slab, with a search for lower electronic states, 2 runs (54 to 60 atoms): 105 to 201 s each on 16 vCPUs (Intel Xeon).", "optB88-vdW single point on a slab, with a search for lower electronic states, 2 runs (54 to 60 atoms): 19 to 35 s each on 16 vCPUs (AMD EPYC).", "RPBE single point on a slab, with a search for lower electronic states, 2 runs (54 to 60 atoms): 16 to 33 s each on 16 vCPUs (AMD EPYC).", "rev-vdW-DF2 force constants of an adsorbate by finite differences in the DFT code (60 atoms): 584 s on 16 vCPUs (Intel Xeon)."]}